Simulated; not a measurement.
{"formula": "PbCe2Br8", "space_group": "C2/m", "property": "magnetic ground state among collinear orders", "method": {"name": "r²SCAN+rVV10", "program": "dft", "known_error": "On compounds of Ce, Yb and the actinides in our tests, it told rightly whether a magnet has a net moment or is an antiferromagnet in 29 of 41, and gave moments to 30 of 43 that have no magnetic order. Its competing phases and elements may have used any of our builds. Put on one zero, their energies agreed within 0.13 meV per atom in nine of ten, but about one magnetic run in fifty ended in another state."}, "notes": ["The moments are spins alone, and a site's is that within a sphere whose radius is about 0.4 of its atom's shortest bond.", "The values with spin–orbit coupling rest on a further run, with no atom moved and the spins started along c. All the others leave it out. A small change in Ce's spin doesn't show that the coupling matters little.", "r²SCAN leaves the 4f electron of trivalent Ce at the Fermi level, which can make an insulator a metal. A partly filled 4f shell has several states in r²SCAN, and a calculation can end in one that is up to 0.1 eV per atom above the lowest.", "The moment on Ce is the spin alone, without the orbital moment, which opposes the spin and is usually larger."], "caution": "Some of these results are doubtful; see the notes after them.", "values": {"magnetic_order": "antiferromagnetic", "kind_of_order_is_decided_in_this_method": false, "net_moment_μB_per_formula_unit": 0.0, "site_moments_μB": {"Ce": [1.0, -1.0]}, "with_spin_orbit": {"sizes_of_spin_moments_μB": {"Ce": 0.99}}, "without_it_on_the_same_k_points": {"sizes_of_spin_moments_μB": {"Ce": 1.0}}, "list_of_orders": [{"order": "the ground state's order (spins opposed in all of the Ce–Ce pairs at 4.21 Å, half at 5.09 Å, half at 6.82 Å and none at 7.49 Å)", "energy_meV_per_magnetic_atom": -145}, {"order": "spins opposed in all of the Ce–Ce pairs at 4.21 Å, half at 5.09 Å, half at 6.82 Å and all at 7.49 Å", "energy_meV_per_magnetic_atom": -145}, {"order": "spins opposed in none of the Ce–Ce pairs at 4.21 Å, none at 5.09 Å, none at 6.82 Å and all at 7.49 Å", "energy_meV_per_magnetic_atom": 0.0}, {"order": "spins opposed in none of the Ce–Ce pairs at 4.21 Å, none at 5.09 Å, all at 6.82 Å and none at 7.49 Å", "energy_meV_per_magnetic_atom": 0.0}, {"order": "parallel spins", "energy_meV_per_magnetic_atom": 0}]}, "structure": {"cell": {"a": 21.69, "b": 4.237, "c": 7.74, "beta": 90.38}, "sites": [["Pb", "2a", 0, 0, 0], ["Ce", "4i", 0.3388, 0, 0.6675], ["Br", "4i", 0.1097, 0, 0.548], ["Br", "4i", 0.1405, 0, 0.044], ["Br", "4i", 0.2638, 0, 0.3144], ["Br", "4i", 0.4804, 0, 0.7331]], "relaxed_in": "r²SCAN+rVV10", "starting_structure": "a calculated one from the Alexandria database"}, "ground_state": {"method": "r²SCAN+rVV10", "program": "dft", "energy_above_hull_meV_per_atom": 39}, "notes_on_the_results": {"notes": ["By their coarse meshes of k-points, the list's energies can be several meV off.", "The magnetic order is undecided, since the states that were compared may fill their orbitals differently. The values are for the one that ends lowest. Spins are opposed in all of the Ce–Ce pairs at 4.24 Å and in half at 5.09 Å. The spins form (110) layers 1.3 to 2.8 Å apart, two up and two down.", "This is the lowest state found from 16 collinear starts. The list's distances and energies, per Ce, are from rougher runs with fewer k-points, on the structure relaxed from parallel spins. With the two compared states relaxed and with the full k-points, this state lies 147 meV per Ce below parallel spins. The list leaves out further states, from 0.0 up.", "In our runs on such 4f spins, the parallel order and the best opposed one mostly lie within a few meV, so a difference this large probably comes from another filling of the 4f orbitals. So the order is in doubt.", "In its magnetic order, a distortion shifts atoms by up to 0.01 Å, which is averaged out in the structure that is given.", "Beside the open 4f shell of trivalent Ce, the gap in r²SCAN+rVV10 usually opens at the 4f levels, and one of this size was typically a third of HSE06's in our tests."]}}